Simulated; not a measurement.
{"formula": "Na3Sr2MoO6", "space_group": "C2/m", "property": "relaxed structure and formation energy", "method": {"name": "r²SCAN+U (U = 2.7 eV on Mo)", "program": "dft", "known_error": "On oxides and halides with a U in our tests, it missed measured formation enthalpies by 0.03 eV per atom and volumes by 1% on average. Its competing phases and elements may have used any of our builds. Put on one zero, their energies agreed within 0.13 meV per atom in nine of ten, but about one magnetic run in fifty ended in another state."}, "notes": ["A learned potential took the relaxation's first steps, and DFT finished it. No distortion of lower symmetry was looked for, except any that an order of spins or orbitals brings, so the crystal may be unstable against one.", "The hull is built from a list of measured and predicted phases of these elements, in the same method. Most of those were relaxed by a learned potential and then loosely by DFT, which in a few left the potential's cell as it was.", "The energies of the metals with a U, and of O₂, F₂ and Cl₂, each have a shift that is fitted to measured formation enthalpies.", "A label such as Na1 counts that element's sites, in the structure's order.", "The formation energy is relative to bcc Na, fcc Sr (ferromagnetic in r²SCAN, unlike the real metal; the moments lower that metal by about 8 meV per Sr atom), Mo's fitted energy and O₂'s fitted energy.", "Our list of phases has no other structure of this formula, so none was compared.", "Its gap is called direct or indirect in the zone of the magnetic cell, which is twice as large as the crystal's primitive cell and folds its bands.", "The gap in r²SCAN+U may be too narrow, but a U on Mo or W can also open a gap in a crystal that is really a metal.", "r²SCAN+U can choose the wrong magnetic order, or give one to a crystal that really has none.", "A U can give moments to a compound with one d electron that really has none, as it does the metal SrVO₃, and VO₂, whose ions really pair."], "caution": "Some of these results are doubtful; see the notes after them.", "structure": {"cell": {"a": 5.944, "b": 10.437, "c": 5.806, "beta": 109.41}, "sites": [["Na", "2a", 0, 0, 0], ["Na", "4g", 0, 0.3564, 0], ["Sr", "4h", 0, 0.168, 0.5], ["Mo", "2d", 0, 0.5, 0.5], ["O", "4i", 0.2815, 0, 0.7075], ["O", "8j", 0.2051, 0.3656, 0.7149]], "relaxed_in": "r²SCAN+U (U = 2.7 eV on Mo)", "before_relaxation": {"source": "a calculated one from the Alexandria database", "space_group": "C2/m", "cell": {"a": 6.03, "b": 10.526, "c": 5.874, "beta": 109.56}, "sites": [["Na", "2a", 0, 0, 0], ["Na", "4g", 0, 0.3484, 0], ["Sr", "4h", 0, 0.1702, 0.5], ["Mo", "2d", 0, 0.5, 0.5], ["O", "4i", 0.2946, 0, 0.6997], ["O", "8j", 0.2131, 0.3597, 0.7193]]}}, "values": {"formation_energy_eV_per_atom": -2.317, "energy_above_hull_meV_per_atom": 43, "band_gap_eV": 1.35, "gap_is_direct": false, "least_direct_gap_eV": 1.42, "density_g_per_cm3": 4.26, "volume_Å3_per_atom": 14.15, "magnetic_order": "antiferromagnetic", "kind_of_order_is_decided_in_this_method": true, "net_moment_μB_per_formula_unit": 0.0, "dimensions_of_bonding": 3, "is_polar": false, "nearest_neighbours_Å": {"Mo–O": 2.0, "Na–O": 2.31, "Sr–O": 2.45}, "neighbours": {"Na1": "6 O (4 at 2.42 and 2 at 2.75 Å) [NaO₆ octahedron, uneven bonds, angles 71 to 109°]", "Na2": "6 O (2 at 2.31, 2 at 2.36 and 2 at 3.04 Å) and 1 Na at 3.00 Å [NaO₆ octahedron, uneven bonds, angles 76 to 101°]", "Sr": "6 O (2 at 2.45, 2 at 2.49 and 2 at 2.51 Å)", "Mo": "6 O (4 at 2.00 and 2 at 2.04 Å) [MoO₆ octahedron]", "O1": "1 Mo at 2.04 Å, 3 Na (2 at 2.31 and 1 at 2.75 Å) and 2 Sr at 2.45 Å", "O2": "1 Mo at 2.00 Å, 3 Na (1 at 2.36, 1 at 2.42 and 1 at 3.04 Å) and 2 Sr at 2.49 and 2.51 Å"}, "shortest_distances_of_other_pairs_Å": {"Na–Mo": 3.27, "Na–Sr": 3.39, "Sr–Sr": 3.43, "Sr–Mo": 3.45}, "lowest_mixture_of_other_formulas": [{"formula": "Na4MoO5", "space_group": "P-1", "share_of_atoms": 0.556, "formation_energy_eV_per_atom": -2.021}, {"formula": "SrO", "space_group": "Fm-3m", "share_of_atoms": 0.333, "formation_energy_eV_per_atom": -3.05, "structure_is_from": "the Materials Project"}, {"formula": "NaMoO2", "space_group": "R-3m", "share_of_atoms": 0.111, "formation_energy_eV_per_atom": -1.982, "structure_is_from": "the Materials Project"}], "energy_above_that_mixture_meV_per_atom": 43}, "notes_on_the_results": {"notes": ["Through its 6 O, each Na shares edges with 6 Na, 4 Sr and 2 Mo, and corners with 4 Sr and 2 Mo. Through its 6 O, Sr shares edges with 6 Na, 3 Sr and 3 Mo, and corners with 6 Na. Through its 6 O, Mo shares edges with 6 Na and 6 Sr, and corners with 6 Na.", "Occupations of the d shells' natural orbitals, out of 1 for each spin, with U = 2.7 eV on Mo: Mo, majority 0.98, 0.40, 0.39, 0.33 × 2 and minority 0.38 × 2, 0.30, 0.29, 0.24.", "The electrons with a U may settle in several states, and this is the lowest that a search found in this cell."]}, "run_times": {"relaxation_and_ground_state": ["The learned potential PET-MAD, first guess at the structure, which DFT may not use (12 atoms): 12 s on 4 vCPUs (Intel Xeon).", "r²SCAN+U single point, 6 runs: from 7 s (12 atoms, 60 k-points, spin-polarised, light settings) to 23 s (24 atoms, 30 k-points, spin-polarised, light settings) on 4 vCPUs (Intel Xeon), summing to 94 s.", "r²SCAN+U single point, 9 runs (spin-polarised): from 5 s (24 atoms, 18 k-points, light settings) to 32 s (24 atoms, 144 k-points) on 16 vCPUs (Intel Xeon), summing to 1.8 min.", "r²SCAN+U search for the lowest filling of the orbitals, 2 runs (spin-polarised, light settings): 37 s (24 atoms, 12 k-points) and 2.3 min (12 atoms, 20 k-points) on 4 vCPUs (Intel Xeon).", "r²SCAN+U relaxation (12 atoms, 60 k-points, spin-polarised, 7 steps): 14 s on 16 vCPUs (Intel Xeon).", "r²SCAN+U single point with band energies, 2 runs (24 atoms, 144 k-points, spin-polarised): 44 s (bands at 76 k-points) and 72 s (bands at 14 k-points) on 16 vCPUs (Intel Xeon).", "Together these used 82 vCPU-minutes."]}}